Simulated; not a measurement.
{"formula": "Ba3GaSb3", "space_group": "Cmce", "property": "relaxed structure and formation energy", "method": {"name": "r²SCAN+rVV10", "program": "dft"}, "notes": ["A learned potential took the relaxation's first steps, and DFT finished it. No distortion of lower symmetry was looked for, except any that an order of spins or orbitals brings, so the crystal may be unstable against one.", "The values with spin–orbit coupling rest on a further run, with no atom moved. All the others leave it out.", "The hull is built from a list of measured and predicted phases of these elements, in the same method. Most of those were relaxed by a learned potential and then loosely by DFT, which in a few left the potential's cell as it was.", "A label such as Ba1 counts that element's sites, in the structure's order.", "The formation energy is relative to bcc Ba, α-Ga and rhombohedral Sb.", "Its band edges weren't searched for again with spin–orbit coupling, so its gap with that may be too wide. Its two gaps alone don't show whether spin–orbit coupling has inverted the bands.", "With spin–orbit coupling a gap in r²SCAN+rVV10 is usually too narrow, unless the bands are inverted, so it needn't be nearer the real one than the gap without."], "caution": "Some of these results are doubtful; see the notes after them.", "values": {"formation_energy_eV_per_atom": -1.122, "energy_above_hull_meV_per_atom": 0, "cohesive_energy_eV_per_atom": 3.71, "band_gap_eV": 0.4, "gap_is_direct": true, "least_direct_gap_eV": 0.4, "density_g_per_cm3": 5.25, "volume_Å3_per_atom": 38.26, "magnetic_order": "none", "formation_energy_with_spin_orbit_eV_per_atom": -1.124, "band_gap_with_spin_orbit_eV": 0.24, "least_direct_gap_with_spin_orbit_eV": 0.24, "dimensions_of_bonding": 3, "is_polar": false, "nearest_neighbours_Å": {"Ga–Sb": 2.72, "Ba–Ga": 3.36, "Ba–Sb": 3.48}, "neighbours": {"Ba1": "6 Sb (2 at 3.48, 3 at 3.57 and 1 at 3.71 Å) and 2 Ga at 3.52 Å", "Ba2": "1 Ga at 3.36 Å and 6 Sb at 3.54 to 3.76 Å", "Ga": "4 Sb (2 at 2.72 and 2 at 2.75 Å) and 4 Ba (2 at 3.36 and 2 at 3.52 Å)", "Sb1": "2 Ga at 2.75 Å (84° apart) and 6 Ba (3 at 3.57, 1 at 3.71 and 2 at 3.76 Å)", "Sb2": "1 Ga at 2.72 Å and 6 Ba at 3.48 to 3.63 Å"}, "shortest_distances_of_other_pairs_Å": {"Ga–Ga": 3.66}, "lowest_mixture_of_other_formulas": [{"formula": "Ba7Ga4Sb9", "space_group": "Pmmn", "share_of_atoms": 0.544, "formation_energy_eV_per_atom": -0.967, "structure_is_from": "the Materials Project"}, {"formula": "Ba5Sb4", "space_group": "Cmce", "share_of_atoms": 0.413, "formation_energy_eV_per_atom": -1.316, "structure_is_from": "the Materials Project"}, {"formula": "BaGa4", "space_group": "I4/mmm", "share_of_atoms": 0.043, "formation_energy_eV_per_atom": -0.527, "structure_is_from": "the Materials Project"}], "energy_above_that_mixture_meV_per_atom": -30}, "measured": ["Measured on Ba3GaSb3 (orthorhombic, Pnma): density 5.28 g/cm³ (calculated from X-ray cell)."], "structure": {"cell": {"a": 21.174, "b": 7.173, "c": 14.106}, "sites": [["Ba", "8f", 0, 0.192, 0.1448], ["Ba", "16g", 0.1734, 0.1996, 0.8719], ["Ga", "8d", 0.4135, 0, 0], ["Sb", "8f", 0, 0.2018, 0.3975], ["Sb", "16g", 0.1597, 0.2033, 0.6205]], "relaxed_in": "r²SCAN+rVV10", "before_relaxation": {"source": "a calculated one from the Alexandria database", "space_group": "Cmce", "cell": {"a": 21.448, "b": 7.25, "c": 14.253}, "sites": [["Ba", "8f", 0, 0.1919, 0.144], ["Ba", "16g", 0.1738, 0.2006, 0.8723], ["Ga", "8d", 0.4134, 0, 0], ["Sb", "8f", 0, 0.2012, 0.3967], ["Sb", "16g", 0.1598, 0.2051, 0.621]]}}, "notes_on_the_results": {"notes": ["With a gap as narrow as this crystal's, r²SCAN+rVV10 can put the wrong valley lowest, as it does in Ge.", "Another structure of this formula, one from the Materials Project in space group Pnma, is level with the crystal, and has nearly the same volume.", "The relaxed crystal is itself among the listed phases, one built by analogy with a form of Ba₃AlSb₃.", "No moments survive from a start with parallel spins.", "The band gap is direct, at Γ.", "In r²SCAN+rVV10, a gap as narrow as this crystal's is often half the real one, or less."], "on_the_method": {"known_error": "On compounds with a large volume per atom in our tests, it missed measured formation enthalpies by 0.06 eV per atom and volumes by 1.7% on average. Its competing phases and elements may have used any of our builds. Put on one zero, their energies agreed within 0.13 meV per atom in nine of ten, but about one magnetic run in fifty ended in another state."}}, "run_times": {"relaxation_and_ground_state": ["The learned potential PET-MAD, first guess at the structure, which DFT may not use (28 atoms): 19 s on 4 vCPUs (AMD EPYC).", "r²SCAN+rVV10 single point (28 atoms, 12 k-points, spin-polarised): 18 s on 16 vCPUs (AMD EPYC).", "r²SCAN+rVV10 single point (28 atoms, 12 k-points): 36 s on 4 vCPUs (Intel Xeon).", "r²SCAN+rVV10 relaxation, 2 runs (28 atoms): 22 s (48 k-points, 2 steps) and 31 s (16 k-points, 6 steps) on 16 vCPUs.", "r²SCAN+rVV10 single point with band energies, 2 runs (28 atoms, 24 k-points): 14 s (bands at 4 k-points) and 41 s (bands at 49 k-points) on 16 vCPUs (AMD EPYC).", "r²SCAN+rVV10+SOC single point with band energies (28 atoms, 12 k-points, bands at 7 k-points): 37 s on 16 vCPUs (AMD EPYC).", "Together these used 47 vCPU-minutes."]}}